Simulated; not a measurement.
{"formula": "Na4Fe3AlO8", "space_group": "P1", "property": "effective masses", "method": {"name": "r²SCAN+U without spin–orbit coupling or phonons, as the bare bands' conductivity masses, averaged over each edge's carriers at 300 K", "program": "The DFT code and BoltzTraP2 26.3.1"}, "notes": ["A carrier's mass is the harmonic mean over directions.", "The distance to the next band is the least at one k-point, among the states within 0.1 eV of the edge.", "The moments are held in their order, which a real crystal may have lost at 300 K. Another order, even of nearly the same energy, can halve or double a heavy mass.", "Values are capped at 50 mₑ. A heavier mass is only rough, and the interpolation's noise can make it far too light.", "These masses can depend strongly on the U, and with the same U two codes differed by a quarter in one of our tests. Real carriers in such a crystal may hop as small polarons, which are left out.", "The remaining notes are on the crystal's structure and ground state.", "In our tests on oxides, the gap in r²SCAN with a U missed measured ones by 0.5 eV on average, and was about as often too wide as too narrow.", "r²SCAN+U can choose the wrong magnetic order, or give one to a crystal that really has none."], "caution": "Some of these results are doubtful; see the notes after them.", "values": {"electron_mass_mₑ": 38, "electron_masses_by_direction_mₑ": {"along a": 15, "along b": "over 50", "along c": "over 50"}, "electron_density_of_states_mass_mₑ": 17, "effective_density_of_conduction_states_at_300_K_per_cm3": 1.7e+21, "distance_to_the_next_conduction_band_of_its_spin_eV": 0.0, "hole_mass_mₑ": 11, "hole_masses_by_direction_mₑ": {"at 12° from a": 7.4, "at 12° from the normal to the ac plane": 9.3, "at 2° from the normal to the ab plane": 39}, "hole_density_of_states_mass_mₑ": 9.5, "effective_density_of_valence_states_at_300_K_per_cm3": 7.3e+20, "distance_to_the_next_valence_band_of_its_spin_eV": 0.02}, "structure": {"cell": {"a": 5.327, "b": 5.621, "c": 7.094, "alpha": 89.89, "beta": 90.04, "gamma": 90.14}, "sites": [["Na", "1a", 0, 0, 0], ["Na", "1a", 0.0011, 0.4919, 0.7488], ["Na", "1a", 0.4955, 0.1431, 0.2485], ["Na", "1a", 0.4976, 0.6467, 0.5081], ["Fe", "1a", 0.011, 0.0049, 0.5041], ["Fe", "1a", 0.0143, 0.5042, 0.2529], ["Fe", "1a", 0.514, 0.6403, 0.9947], ["Al", "1a", 0.5124, 0.1391, 0.7523], ["O", "1a", 0.3599, 0.0336, 0.5476], ["O", "1a", 0.3608, 0.5332, 0.2158], ["O", "1a", 0.4335, 0.965, 0.9527], ["O", "1a", 0.4328, 0.4419, 0.7879], ["O", "1a", 0.8398, 0.1179, 0.7167], ["O", "1a", 0.8594, 0.6178, 0.0349], ["O", "1a", 0.9327, 0.683, 0.4671], ["O", "1a", 0.9348, 0.1816, 0.2866]], "relaxed_in": "r²SCAN+U (U = 2.5 eV on Fe)", "starting_structure": "a calculated one from the Materials Project"}, "ground_state": {"method": "r²SCAN+U", "program": "dft", "energy_above_hull_meV_per_atom": 14, "magnetic_order": "antiferromagnetic"}, "notes_on_the_results": {"notes": ["Electrons: 14.7 mₑ along a, 100 along b and 2300 along c, with a harmonic mean of 38.3. Their density-of-states mass, with all bands and valleys, is 16.8 mₑ. At the edge's own wavevector, the next band of its spin lies 0.04 eV higher. Among the states within 0.1 eV of the edge, that vertical distance falls to zero.", "The magnetic cell is twice as large as the crystal's primitive cell. That folds the bands, so the next band can be the same one, brought from another wavevector."], "on_the_method": {"known_error": "We have no test on magnets or on bands as narrow as its electrons' and holes', whose masses depend strongly on the functional and the U, and whose real carriers often hop as small polarons."}}, "run_times": {"this_property": ["r²SCAN+U single point with band energies, 5 runs (32 atoms, 96 k-points, spin-polarised): from 36 s (bands at 7 k-points) to 11 min (bands at 320 k-points) on 16 vCPUs, summing to 30 min.", "BoltzTraP2, band interpolation and Boltzmann transport (32 atoms, 42 bands, 336 irreducible k-points): 11 s on 4 vCPUs (AMD EPYC).", "Together these used 8.1 vCPU-hours."]}}